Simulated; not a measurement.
{"formula": "Ca4Ag3Ga", "space_group": "P4/mmm", "property": "orbital make-up of the electronic states", "method": {"name": "r²SCAN, with Löwdin's projections of the states", "program": "our DFT code", "known_error": "In our tests on 61 crystals, our DFT code and VASP agreed within 0.05 eV on a centre and 1 point on a share nine times in ten, but another choice of orbitals often changes a share by 10 to 60% of itself, and typically moves a centre by 0.1 eV, or by 0.3 for an early metal's d and 0.7 for a metal's p."}, "notes": ["Our DFT code projects the states on free atoms' orbitals, made orthogonal by Löwdin's method, and our own script averages over energy, so counts and shares are approximate.", "A shell's centre is the mean energy of the middle 80% of its filled states, over all its element's atoms, and its marks are the means around their 10% and 90% points. Its count includes its share of the bonds, so a formally empty shell has one too.", "Energies are from the Fermi level, and states are counted down to −12 eV, or −17 for Ga 4s and Ga 4p. A shell may have gaps between its marks, so its centre is a mean and needn't be a level. Weight in a distant band can pull a mark far out, and the centre too.", "Densities of states are of both spins, and are converged to about 5%, except beside narrow peaks and in dips. Those at the Fermi level are averaged over about 0.1 eV, so beside a steep edge they take in its tail.", "The rest of the states lies in shells that aren't named, such as most elements' outer s, or in no orbital, as between the atoms. Most metals' empty p shells aren't projected on, so their neighbours' counts and shares take in part of that weight.", "The empty d shell of Ca is projected on for the shares, and not for the counts.", "The d shell of Ca is wide enough to take in part of the neighbours' states, so its weight at the Fermi level can be too high."], "structure": {"cell": {"a": 3.645, "c": 14.956}, "sites": [["Ca", "2g", 0, 0, 0.125], ["Ca", "2g", 0, 0, 0.3778], ["Ag", "1c", 0.5, 0.5, 0], ["Ag", "2h", 0.5, 0.5, 0.2517], ["Ga", "1d", 0.5, 0.5, 0.5]], "relaxed_in": "r²SCAN", "starting_structure": "a calculated one from the Alexandria database"}, "values": {"filled_shells": {"Ag 4d": {"electrons_per_atom": 9.9, "centre_eV": -4.97, "lower_mark_eV": -5.3, "upper_mark_eV": -4.6}, "Ga 4s": {"electrons_per_atom": 1.7, "centre_eV": -5.78, "lower_mark_eV": -7.1, "upper_mark_eV": -2.8}, "Ga 4p": {"electrons_per_atom": 3.0, "centre_eV": -1.32, "lower_mark_eV": -3.8, "upper_mark_eV": -0.2}}, "states_at_the_fermi_level_per_eV_per_atom": 0.66, "mean_states_per_eV_per_atom_in_ranges_from_the_fermi_level": {"−1.5 to 0 eV": 0.42, "−0.3 to 0 eV": 0.59, "0 to 0.3 eV": 0.59, "0 to 1.5 eV": 0.54}, "shares_at_the_fermi_level_percent": {"Ca 3d": 47, "Ga 4p": 14, "Ag 4d": 2, "Ga 4s": 1, "the rest": 37}, "states_at_the_fermi_level_per_eV_per_atom_of_its_element": {"Ca 3d": 0.62, "Ag 4d": 0.031, "Ga 4s": 0.037, "Ga 4p": 0.72}}, "ground_state": {"method": "r²SCAN", "program": "our DFT code", "energy_above_hull_meV_per_atom": 34, "magnetic_order": "none"}, "notes_on_the_results": {"notes": ["Within 1.5 eV of the Fermi level the density of states, per eV and atom and averaged over about 0.1 eV, is highest (0.66) at the Fermi level. Within 1.5 eV of the Fermi level it is lowest (0.22) at −1.10 eV.", "The remaining notes are on the crystal's structure and ground state.", "Another structure of this formula, one from Alexandria in space group Pmm2, lies 11 meV per atom below the crystal."]}, "run_times": {"this_property": ["Our DFT code, r²SCAN single point with density of states, 2 runs (8 atoms, 300 k-points, 1,620-point k-mesh for the density of states): 15 to 27 s each on 16 vCPUs.", "Of these, the runs added for the analysis of the shells (methods run: r²SCAN) used 4.0 vCPU-minutes.", "Of these, the runs added for the analysis of the Fermi level (methods run: r²SCAN) used 7.2 vCPU-minutes.", "A calculation may also rest on runs that weren't added for it."]}}